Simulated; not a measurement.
{"formula": "Fe2NiGe2", "space_group": "Pmma", "property": "band gap", "method": {"name": "HSE06, without phonons or spin–orbit coupling", "program": "dft", "known_error": "In our tests HSE06 closed several narrow gaps, of up to 0.3 eV, and an optical one of 0.75 eV. A zero can also be false where the real crystal has a lower symmetry."}, "notes": ["The remaining notes are on the crystal's structure and ground state.", "r²SCAN puts the magnetic metals Cr, Fe and Co too low in energy beside many of their compounds, so one that has been made can seem unstable, most of all where that element is among its competing phases.", "r²SCAN can give a metal moments that are too large, or that the real one lacks, and can choose the wrong order."], "structure": {"cell": {"a": 4.951, "b": 3.947, "c": 6.74}, "sites": [["Fe", "2a", 0, 0, 0], ["Fe", "2e", 0.25, 0, 0.3239], ["Ni", "2d", 0, 0.5, 0.5], ["Ge", "2e", 0.25, 0, 0.6773], ["Ge", "2f", 0.25, 0.5, 0.1296]], "relaxed_in": "r²SCAN", "starting_structure": "a calculated one from the Open Quantum Materials Database"}, "values": {"band_gap_eV": 0.0}, "ground_state": {"method": "r²SCAN", "program": "dft", "energy_above_hull_meV_per_atom": 110, "band_gap_eV": 0.0, "magnetic_order": "antiferromagnetic"}, "run_times": {"this_property": ["HSE06 single point with band energies (20 atoms, 64 k-points, bands at 8 k-points, spin-polarised): 2.2 min on 32 vCPUs (AMD EPYC).", "HSE06 single point (20 atoms, 64 k-points, spin-polarised): 2.8 min on 16 vCPUs (AMD EPYC).", "Together these used 1.9 vCPU-hours."]}}